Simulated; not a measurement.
{"formula": "TlPb2LaSe4", "space_group": "P2/m", "property": "refractive index and optical absorption", "method": {"name": "r²SCAN with spin–orbit coupling, by independent particles, with the shift that would give HSE06's gap without the coupling, and without excitons, local fields or phonons", "program": "dft", "known_error": "In our tests it missed 15 measured gaps of compounds of Tl, Pb or Bi by 0.4 eV on average, mostly too low, and eight refractive indices were 4% too high."}, "notes": ["Each transition is smeared by 0.1 eV, which limits how well an onset is placed.", "r²SCAN misplaces the f levels of La, so the transitions from or to them are unreliable.", "The remaining notes are on the crystal's structure and ground state.", "The ground state's two gaps alone don't show whether spin–orbit coupling has inverted the bands.", "Without spin–orbit coupling, the gap in r²SCAN+rVV10 of a compound of Pb, Bi or Po can be far wider than the real one, as it is in PbTe and Bi₂Te₃.", "With spin–orbit coupling a gap in r²SCAN+rVV10 is usually too narrow, unless the bands are inverted, so it needn't be nearer the real one than the gap without."], "caution": "Some of these results are doubtful; see the notes after them.", "structure": {"cell": {"a": 7.535, "b": 4.383, "c": 7.629, "beta": 108.77}, "sites": [["Tl", "1a", 0, 0, 0], ["Pb", "1e", 0.5, 0.5, 0], ["Pb", "1g", 0.5, 0, 0.5], ["La", "1f", 0, 0.5, 0.5], ["Se", "2m", 0.2463, 0, 0.7371], ["Se", "2n", 0.2545, 0.5, 0.2677]], "relaxed_in": "r²SCAN+rVV10", "starting_structure": "a calculated one from the Alexandria database"}, "values": {"refractive_index_at_long_wavelengths": 3.52, "electronic_permittivity": 12.4, "refractive_index_at_589_nm": 4.24, "refractive_index_at_589_nm_by_polarisation": {"at 41° from c": 4.16, "along b": 4.21, "at 22° from a": 4.35}, "birefringence_at_long_wavelengths": 0.081, "birefringence_at_589_nm": 0.19, "abbe_number": null, "onset_of_direct_absorption_at_1_per_μm_eV": 0.97, "onset_above_band_gap_eV": 0.34, "onset_of_direct_absorption_at_10_per_μm_eV": 1.84, "direct_absorption_at_589_nm_per_μm": 17, "efficiency_of_an_ideal_solar_cell_0.5_μm_thick_by_direct_absorption_percent": 16.3}, "ground_state": {"method": "r²SCAN+rVV10", "program": "dft", "energy_above_hull_meV_per_atom": 46, "magnetic_order": "none"}, "notes_on_the_results": {"notes": ["Every transition is moved up by 0.16 eV, which without the coupling would make the least direct gap 1.20 eV, as in HSE06. The coupling narrows r²SCAN's least direct gap by 0.46 eV, to 0.58 eV, which the shift makes 0.74 eV. It narrows r²SCAN's band gap by 0.53 eV, and the same change turns the 1.16 eV in HSE06 into 0.63 eV.", "Some polarisation reaches 1 per μm at 0.93 eV, and at 1.04 eV all of them do, a spread of 0.11 eV. The first polarisation lies at 53° from c and the last at 28° from a, 84° apart.", "Up to 8 eV, the mean ε₂, smoothed by 0.1 eV, has a peak of 19 at 3.8 eV.", "Light of 589 nm lies above the direct gap, so the index there is the real part of a complex one, which we haven't tested and which can change fast with the wavelength. The mean index rises by 0.2547 from 656 to 486 nm, for an Abbe number of 12.7, which doesn't count, since the crystal absorbs at or near those wavelengths.", "Sunlight (AM1.5G) offers 61.3 mA/cm² above the band gap of 0.63 eV, of which a film 500 nm thick on a mirror, with no reflection at its front, absorbs 50.0 by direct transitions. With only the radiative loss of a perfect absorber with that gap, a film's efficiency would be 16.3%.", "Without the coupling, by the same functional and shift, absorption would reach 1 per μm at 1.43 eV, which is 0.27 eV above its band gap of 1.16 eV; the spread between polarisations would be 0.23 eV; at 589 nm the absorption would be 6.4 per μm and the index 3.95; a film's efficiency would be 25.7%."]}, "run_times": {"this_property": ["r²SCAN single point, 2 runs (8 atoms): 11 s (36 k-points) and 27 s (150 k-points) on 4 vCPUs (Intel Xeon).", "r²SCAN single point with band energies, 3 runs (8 atoms, 36 k-points): from 15 s (bands at 20 k-points) to 25 s (bands at 62 k-points) on 4 vCPUs (Intel Xeon), summing to 65 s.", "HSE06 single point with band energies (8 atoms, 54 k-points, bands at 5 k-points): 33 s on 16 vCPUs (Intel Xeon).", "r²SCAN+SOC single point with band energies (8 atoms, 36 k-points, with a search for the band edges over many further k-points): 7 s on 16 vCPUs (AMD EPYC).", "r²SCAN+SOC ground state and band symmetries (8 atoms, 96 k-points): 65 s on 16 vCPUs (Intel Xeon).", "r²SCAN+SOC single point with independent-particle optics (8 atoms, 180 k-points, 1,440-point k-mesh for the optics, 226 bands): 9.5 min on 16 vCPUs (Intel Xeon).", "r²SCAN single point with independent-particle optics (8 atoms, 180 k-points, 1,440-point k-mesh for the optics, 113 bands): 38 s on 16 vCPUs (AMD EPYC).", "r²SCAN single point with independent-particle optics (8 atoms, 80 k-points, 113 bands, k·p interpolation between the k-points): 2.0 min on 4 vCPUs (Intel Xeon).", "Together these used 3.4 vCPU-hours."]}}